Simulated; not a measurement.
{"formula": "Rb2PtC2", "space_group": "P-3m1", "property": "infrared spectrum", "method": {"name": "r²SCAN, from the harmonic vibrations at Γ and the Born charges", "program": "our DFT code", "known_error": "In our tests of r²SCAN on 200 measured infrared and Raman lines of 41 crystals, half of the frequencies were within 1.6% and nine in ten within 7%, soft ones worst, but no intensity was compared with a measurement."}, "notes": ["By symmetry, the optical modes are 2A1g + 2Eg, seen in Raman spectra alone; and 2A2u + 2Eu, seen in infrared spectra alone.", "Only a few kinds of bond are examined in naming a mode's motion, so it may also stretch others.", "The lines are at their harmonic, transverse frequencies. Stability away from Γ wasn't calculated. Intensities are areas, averaged over directions and for a mole of the formula as it's written. A relative one has the largest as 100, and is null where symmetry forbids the line. Brackets give the direction of the field that is absorbed. Only the main shares of the kinetic energy are given.", "The values leave out spin–orbit coupling.", "The remaining notes are on the crystal's structure and ground state.", "In an intermetallic compound, boride, carbide or silicide of a transition metal, the gap in r²SCAN can be too wide as well as too narrow.", "With spin–orbit coupling a gap in r²SCAN is usually too narrow, so it needn't be nearer the real one than the gap without."], "structure": {"cell": {"a": 5.397, "c": 5.207}, "sites": [["Rb", "2d", "1/3", "2/3", 0.281], ["Pt", "1a", 0, 0, 0], ["C", "2c", 0, 0, 0.3784]], "relaxed_in": "r²SCAN", "starting_structure": "a measured one from the Crystallography Open Database"}, "values": {"infrared_active_lines": 4, "strongest_line_cm-1": 550, "its_intensity_km_per_mol": 175, "total_intensity_km_per_mol": 400, "highest_polar_longitudinal_frequency_cm-1": 554, "lines": [{"frequency_cm-1": 39, "symmetry": "A2u (∥ c)", "relative_intensity": 22, "raman_active": false, "kinetic_energy": "Rb 56%, Pt 39%"}, {"frequency_cm-1": 64, "symmetry": "A1g", "relative_intensity": null, "raman_active": true, "kinetic_energy": "Rb 100%"}, {"frequency_cm-1": 88, "symmetry": "Eg", "relative_intensity": null, "raman_active": true, "kinetic_energy": "Rb 100%"}, {"frequency_cm-1": 93, "symmetry": "Eu (⊥ c)", "relative_intensity": 59, "raman_active": false, "kinetic_energy": "Rb 56%, Pt 43%"}, {"frequency_cm-1": 344, "symmetry": "Eu (⊥ c)", "relative_intensity": 47, "raman_active": false, "kinetic_energy": "C 92%", "motion": "shifts C₂ groups"}, {"frequency_cm-1": 411, "symmetry": "Eg", "relative_intensity": null, "raman_active": true, "kinetic_energy": "C 100%", "motion": "turns C₂ groups"}, {"frequency_cm-1": 550, "symmetry": "A2u (∥ c)", "relative_intensity": 100, "raman_active": false, "kinetic_energy": "C 89%", "motion": "shifts C₂ groups"}, {"frequency_cm-1": 1840, "symmetry": "A1g", "relative_intensity": null, "raman_active": true, "kinetic_energy": "C 100%", "motion": "stretches C–C"}]}, "measured": ["The measured highest Raman-active phonon that isn't an LO mode is 1833 cm⁻¹, by Raman spectroscopy (quoted by Krüger, thesis, 2023).", "A measured frequency includes anharmonicity, which a harmonic one leaves out, and a mode that the measurement doesn't see can lie higher."], "ground_state": {"method": "r²SCAN", "program": "our DFT code", "energy_above_hull_meV_per_atom": 0, "magnetic_order": "none"}, "repeats": [{"of": "the infrared spectrum", "report": ["Where the record gives no value, any figure that this repeat has for it isn't a value either.", "The force constants were calculated again, by displacements in VASP with r²SCAN, on the first calculation's structure, with no atom relaxed again. The highest mode lies at 1837 cm⁻¹. The line at 550 cm⁻¹ moves to 549. The strengths rest on Born charges from finite fields in VASP with r²SCAN. The strongest line, at 549 cm⁻¹ and of symmetry A2u, has 173 km/mol for each formula unit. All the infrared modes together have 400, or 3.05 km/mol for each Å³. The strongest has 43% of the whole spectrum's strength."]}], "notes_on_the_results": {"notes": ["The Born charges, as means over directions and each element's atoms, are 1.15 for Rb, −2.14 for Pt and −0.08 for C. A line's dipole needn't follow from the mean Born charges, since their principal values run from −3.70 to −1.36 for Pt and from −0.55 to 0.87 for C."]}, "run_times": {"this_property": ["Our DFT code, r²SCAN DFPT Γ-point phonons, permittivity and Born charges with their ground state (5 atoms, 180 k-points, 12×12×12 k-mesh for the density and further k-points of its own for the field's response): 3.6 min on 4 vCPUs (Intel Xeon Platinum 8488C).", "Our DFT code, r²SCAN DFPT Γ-point phonons with their ground state (5 atoms, 810 k-points): 77 s on 4 vCPUs (Intel Xeon 6975P-C).", "Together these used 20 vCPU-minutes."]}}